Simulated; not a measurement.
{"title": "GeH₄(g) → GeH₃* + H*, at an adatom and the nearest rest atom (bare Al and bare N) on AlN(000-1)-2×2 with Al adatoms", "sort": "dissociative adsorption", "process": "epitaxy on AlN from the vapour, or its doping, pretreatment or contamination", "equation": "GeH₄(g) → GeH₃* + H*", "surface": "AlN(000-1)-2×2 with Al adatoms: the face that ends in N, with one adatom over a hollow and one rest atom in each 2×2 unit. It is clean. The site is an adatom and the nearest rest atom (Al and N), which are bare. In the equation, * marks a group on the surface.", "molecules": ["germane"], "series": [{"series": "dissociative adsorption, as the reaction changes (crystal: AlN; face: (000-1)-2×2 with metal adatoms; cover of the other sites: none; at an adatom and the nearest rest atom (bare Al and bare N))", "what_changes": "the reaction", "here": "GeH₄(g) → GeH₃* + H*"}, {"series": "dissociative adsorption, as the crystal changes (reaction: GeH₄(g) → GeH₃* + H*; face: (000-1)-2×2 with metal adatoms; cover of the other sites: none; site: an adatom and the nearest rest atom)", "what_changes": "the crystal", "here": "AlN, at an adatom and the nearest rest atom (bare Al and bare N)"}, {"series": "dissociative adsorption, as the face changes (reaction: GeH₄(g) → GeH₃* + H*; crystal: AlN; cover of the other sites: none)", "what_changes": "the face", "here": "(000-1)-2×2 with metal adatoms, at an adatom and the nearest rest atom (bare Al and bare N)"}], "method": {"slab": "The slab has 8 atomic layers, and was built at the bulk's r²SCAN+rVV10 lattice constants. Its lowest two layers are held, as is the underside's ending of H on three dangling bonds in four and NH₃ on the fourth. The top's reconstruction and cover were chosen, and weren't tested against others. For this record DFT relaxed all but the 45 held atoms of the slab's 120 (Al₅₁N₅₁H₁₈), in a periodic cell of 10.75 by 10.75 Å at 120° (1.00 nm²) that is 27.5 Å high.", "dft": "Plane-wave PAW DFT in our DFT code, with a cutoff of 510 eV (around which the plane waves fade out), a 2×2 mesh of k-points shifted from Γ by 0.5 and 0.5 of a step, Gaussian smearing of 0.02 eV and a dipole correction. Each gas is one molecule in a box, at the same cutoff. Structures were converged on r²SCAN+rVV10's own forces, to 0.03 eV/Å unless a doubt says otherwise, by our optimiser, in which a learned potential only chooses the next point. Each energy is then a single point with a search for lower electronic states, magnetic ones included. The values in HSE06-D3(BJ), rev-vdW-DF2, RPBE and ωB97M-V are such single points on r²SCAN+rVV10's structures, and not those methods' own minima or saddles. RPBE has no dispersion term, so can put a state that dispersion binds, as it does a large adsorbed molecule, far too high.", "search": "Paths were searched with the potential PET-MAD (PET-MAD-S 1.6, learned from r²SCAN without spin), with D3(BJ) added. From 2 choices of reacting atoms it relaxed 98 poses with the bonds half made, tried to climb from 5 of them to saddles, and drove the bonds from 10 other starts, and found 14 paths, repeats included. The choices were of these sorts: GeH₃ goes to the Al adatom and H to the N rest atom; GeH₃ goes to the N rest atom and H to the Al adatom. One of the lowest paths was then tried in DFT. A lower path, or another reaction altogether, may exist. Any barrier between the gas and the path's start wasn't searched for in DFT.", "zero_point_terms": "They are harmonic, from the vibrations of 13 atoms at and around the reacting bonds, with all the others held. Each is for r²SCAN+rVV10's own states, and needn't suit a method whose value is between others."}, "known_errors": ["This sort of step missed our check against measurements. Against 3 measured activation energies of hydrides' and HCl's sticking on Si(001) and Ge(001), with zero-point terms added and the lowest of our mechanisms for each, r²SCAN+rVV10 was off by 0.33 eV on average (98% of their mean size), and too low in each. On the same structures the error was 0.26 eV (77%) in HSE06-D3(BJ), 0.21 eV (62%) in rev-vdW-DF2, 0.19 eV (57%) in RPBE. An apparent activation energy of sticking is only a rough measure of the saddle's energy from the gas.", "In 94 random steps of this kind, a second search with two to four times the tries found a path more than 0.1 eV lower, or one with no barrier, in 6, where barriers averaged 1.0 eV. Six slower ones hadn't ended, and neither search can find a mechanism that wasn't among its routes.", "On our structures, mostly of non-metals, VASP's single points repeated 133 of r²SCAN+rVV10's barriers to 0.008 eV on average (1% of their mean size), and 159 reaction energies to 0.012 eV (1%). A finer k-mesh moved such values by under 0.01 eV on average (under 1%), and by 0.17 eV at most.", "Energies are electronic ones, extrapolated to no smearing, with no zero-point, thermal or entropy terms and no spin–orbit coupling. They hold for this slab and coverage, and the slab's size wasn't varied for this case."], "doubts": ["Some of these results are doubtful; see the notes after them."], "reacting_bonds": {"site_and_mechanism": "GeH₃ goes to the Al adatom and H to the N rest atom", "bonds_to_form": ["Ge121–Al119", "H122–N4"], "bonds_to_break": ["Ge121–H122"]}, "outcome": "No barrier was found along this path. DFT followed it downhill to the reacted state. It starts 0.16 eV below the reactants apart, with the gas's nearest atom 3.2 Å from one of the surface's. That took a rough scan of the bonds' lengths out of a shallow minimum, which rose by no more than 0.01 eV. The gas can also stay whole, as the adsorbed complex, and the barrier from that is unknown.", "values": [{"quantity": "barrier from the path's start to its end", "definition": "No saddle was found, in r²SCAN+rVV10. The other methods didn't test that.", "eV": {"r²SCAN+rVV10": 0.0}}, {"quantity": "adsorption energy", "definition": "The energy of the adsorbed complex less that of the reactants apart. It's negative where the gas binds, before it reacts. Only places near the reacting sites were searched.", "eV": {"r²SCAN+rVV10": -0.61, "HSE06-D3(BJ)": -0.75, "rev-vdW-DF2": -0.52, "RPBE": -0.16, "ωB97M-V": -0.64}, "agreement": "The slab's 4 methods with dispersion agree on the sign, and span 0.23 eV, or 38% of r²SCAN+rVV10's value. RPBE, without dispersion, has the same sign as r²SCAN+rVV10.", "zero_point_term_to_add_eV": {"r²SCAN+rVV10": 0.04}}, {"quantity": "reaction energy, with further reactions", "definition": "The energy of the path's end less that of the reactants apart. It's negative where the step releases energy. The product is the minimum in which this path ends, and may not be the lowest. It isn't that of the equation as written, since other bonds have changed too (in the path's end, Al119–H123 formed).", "eV": {"r²SCAN+rVV10": -2.07, "HSE06-D3(BJ)": -2.3, "rev-vdW-DF2": -1.98, "RPBE": -1.72, "ωB97M-V": -2.13}, "agreement": "The slab's 4 methods with dispersion agree on the sign, and span 0.32 eV, or 15% of r²SCAN+rVV10's value. RPBE, without dispersion, has the same sign as r²SCAN+rVV10.", "zero_point_term_to_add_eV": {"r²SCAN+rVV10": 0.09}}, {"quantity": "reaction energy to the lowest product found", "definition": "The same equation's energy, to the lowest product of a separate search over sites and conformers, which a learned potential proposed and DFT relaxed. No path to that product was calculated. This case's series take this value. Its route or site, before it relaxed: GeH₃ goes to the Al adatom and H to the N rest atom. In it N4 is bonded to H122, Al16, Al13 and Al18; Al119 is bonded to N10, N5, N8 and Ge121; Ge121 is bonded to H123, H125, H124 and Al119; H122 is bonded to N4.", "eV": {"r²SCAN+rVV10": -2.88, "HSE06-D3(BJ)": -3.12, "rev-vdW-DF2": -2.71, "RPBE": -2.54, "ωB97M-V": -2.95}, "agreement": "The slab's 4 methods with dispersion agree on the sign, and span 0.41 eV, or 14% of r²SCAN+rVV10's value. RPBE, without dispersion, has the same sign as r²SCAN+rVV10."}], "states": {"about": "All of these are r²SCAN+rVV10's, unless a key names another method. An atom's number is its place in the cell, and a bonded neighbour is any atom within about 1.3 times the sum of the covalent radii, which at a saddle can be a mere contact. Energies count from the surface before the step, with any arriving gas far away. Stiff vibrations are the harmonic ones above 1300 cm⁻¹, of the atoms around the reacting bonds alone. A slab's gap and edges are those of the whole thin slab at its k-points, surface states and underside included, so they aren't the material's own. Those points omit Γ, so they can overstate even the slab's gap, and serve only to compare states. Where a molecule has no bound empty level, its LUMO is a state of its box. The dipole is the whole cell's, and is positive where its positive end is on top.", "in_order": [{"state": "the surface before the step", "is": "a minimum", "bonded_neighbours_Å": {"N4": "Al16 1.78, Al18 1.78, Al13 1.78", "Al119": "N10 1.86, N5 1.86, N8 1.86"}, "bader_charges_e": {"N4": -2.45, "Al119": 2.3}, "gap_eV": {"r²SCAN+rVV10": 1.77, "HSE06-D3(BJ)": 2.37}, "band_edges_from_the_vacuum_eV": {"r²SCAN+rVV10": {"highest_filled": -4.38, "lowest_empty": -2.61}, "HSE06-D3(BJ)": {"highest_filled": -4.71, "lowest_empty": -2.34}}, "dipole_e_Å": 0.97}, {"state": "the arriving gas", "is": "a molecule of GeH₄", "lengths_Å": {"Ge121–H122": 1.52}, "stiff_vibrations_per_cm": [2165, 2175, 2176, 2176], "bonded_neighbours_Å": {"Ge121": "H122 1.52, H125 1.52, H124 1.52, H123 1.52", "H122": "Ge121 1.52"}, "bader_charges_e": {"Ge121": 1.32, "H122": -0.33}, "homo_lumo_gap_eV": {"r²SCAN+rVV10": 8.5, "HSE06-D3(BJ)": 8.66}}, {"state": "the adsorbed complex", "is": "a minimum off the path, the lowest that was found with the gas whole, which may lie at another site", "energy_eV": -0.61, "lengths_Å": {"Ge121–H122": 1.59, "H122–Al119": 1.88, "Ge121–Al119": 3.05}, "stiff_vibrations_per_cm": [1832, 2137, 2215, 2237], "bonded_neighbours_Å": {"Al119": "N10 1.87, N8 1.87, N5 1.87, H122 1.88, Ge121 3.05", "Ge121": "H124 1.51, H123 1.51, H125 1.53, H122 1.59, Al119 3.05", "H122": "Ge121 1.59, Al119 1.88"}, "bader_charges_e": {"Al119": 2.41, "Ge121": 1.36, "H122": -0.54, "sum over the atoms from the gas": -0.03}, "gap_eV": {"r²SCAN+rVV10": 1.64, "HSE06-D3(BJ)": 2.25}, "dipole_e_Å": 1.23, "other_bonds_since_the_reactants": "Al119–H122 formed"}, {"state": "the path's start", "is": "no minimum, but the point from which DFT's free relaxation began, as the potential's search placed it", "energy_eV": -0.16, "lengths_Å": {"Ge121–Al119": 4.18, "H122–N4": 3.21, "Ge121–H122": 1.52}}, {"state": "the path's end", "is": "a minimum", "energy_eV": -2.07, "lengths_Å": {"Ge121–Al119": 2.56, "H122–N4": 1.02, "Ge121–H122": 3.45}, "stiff_vibrations_per_cm": [1434, 1986, 2000, 3411], "bonded_neighbours_Å": {"N4": "H122 1.02, Al16 1.86, Al13 1.86, Al18 1.88", "Al119": "H123 1.75, N5 1.95, N8 1.95, N10 1.96, Ge121 2.56", "Ge121": "H124 1.56, H125 1.56, H123 1.73, Al119 2.56", "H122": "N4 1.02"}, "bader_charges_e": {"N4": -2.08, "Al119": 2.43, "Ge121": 0.5, "H122": 0.38, "sum over the atoms from the gas": -0.44}, "gap_eV": {"r²SCAN+rVV10": 1.83, "HSE06-D3(BJ)": 2.51}, "dipole_e_Å": 0.36, "other_bonds_since_the_reactants": "Al119–H123 formed"}]}, "structures": {"about": "Positions in Å of the reacting groups and the atoms that hold them, with the vacuum along +z. The slab is periodic in its plane, so two bonded atoms may be printed a cell apart. The minima and saddles are r²SCAN+rVV10's.", "the path's start": "N4 4.48 1.55 16.25; N5 1.85 3.21 16.43; N8 4.36 4.65 16.43; N10 1.85 6.10 16.43; Al13 3.64 0.10 15.67; Al16 6.16 1.55 15.67; Al18 3.64 3.01 15.67; Al119 2.69 4.66 17.25; Ge121 3.95 2.48 20.59; H122 4.44 1.60 19.45; H123 4.55 3.88 20.45; H124 2.43 2.60 20.53; H125 4.35 1.91 21.94", "the path's end": "N4 4.47 1.57 16.26; N5 1.86 3.21 16.41; N8 4.36 4.65 16.42; N10 1.86 6.08 16.44; Al13 3.61 0.04 15.65; Al16 6.22 1.56 15.65; Al18 3.58 3.11 15.65; Al119 2.70 4.63 17.46; Ge121 3.24 3.69 19.77; H122 4.44 1.62 17.28; H123 2.43 5.07 19.13; H124 1.99 3.52 20.69; H125 4.05 4.70 20.63"}, "notes_on_the_results": {"doubts": ["At the path's end one of a fragment's own H atoms bridges to its site. The equation's product has no such bridge, and the way on to it wasn't calculated.", "By the path's end, Al119–H123 formed too. The equation doesn't show that, and the energies include it."]}, "run_times": ["relaxations with the learned potential PET-MAD and D3(BJ) (120 atoms): 26 s on 8 vCPUs (Intel Xeon).", "search for the step's paths with the learned potential PET-MAD and D3(BJ) (125 atoms): 990 s on 16 vCPUs (Intel Xeon).", "r²SCAN+rVV10 relaxation in our DFT code, with the learned potential PET-MAD choosing the steps, 5 runs (120 to 125 atoms): 33 to 324 s each on 16 vCPUs (AMD EPYC, Intel Xeon).", "r²SCAN+rVV10 single point in our DFT code, with a search for lower electronic states, 7 runs (120 to 125 atoms): 56 to 169 s each on 16 vCPUs (AMD EPYC, Intel Xeon).", "r²SCAN+rVV10 relaxation of a molecule in our DFT code, with the learned potential PET-MAD choosing the steps (5 atoms): 18 s on 8 vCPUs (AMD EPYC).", "r²SCAN+rVV10 single point of a molecule in our DFT code, with a search for lower electronic states (5 atoms): 19 s on 8 vCPUs (AMD EPYC).", "r²SCAN+rVV10 search for saddles and their ends in our DFT code, with the learned potential PET-MAD choosing the steps (125 atoms): 430 s on 16 vCPUs (AMD EPYC).", "rev-vdW-DF2 single point of a molecule in our DFT code, with a search for lower electronic states (5 atoms): 11 s on 8 vCPUs (AMD EPYC).", "RPBE single point of a molecule in our DFT code, with a search for lower electronic states (5 atoms): 6 s on 8 vCPUs (AMD EPYC).", "HSE06-D3(BJ) single point of a molecule in our DFT code, with a search for lower electronic states (5 atoms): 16 s on 8 vCPUs (AMD EPYC).", "ωB97M-V single point of a molecule in our DFT code, with a search for lower electronic states (5 atoms): 36 s on 8 vCPUs (AMD EPYC).", "rev-vdW-DF2 single point in our DFT code, with a search for lower electronic states, 2 runs (120 to 125 atoms): 41 to 47 s each on 16 vCPUs (AMD EPYC).", "RPBE single point in our DFT code, with a search for lower electronic states, 2 runs (120 to 125 atoms): 44 to 59 s each on 16 vCPUs (AMD EPYC, Intel Xeon).", "HSE06-D3(BJ) single point in our DFT code, with a search for lower electronic states (120 atoms): 15 s on one H200.", "ωB97M-V single point in our DFT code, with a search for lower electronic states (120 atoms): 41 s on one H200.", "rev-vdW-DF2 single points on 2 structures in our DFT code, with a search for lower electronic states (125 atoms): 253 s on 16 vCPUs (Intel Xeon).", "RPBE single points on 2 structures in our DFT code, with a search for lower electronic states (125 atoms): 161 s on 16 vCPUs (AMD EPYC).", "HSE06-D3(BJ) single points on 2 structures in our DFT code, with a search for lower electronic states (125 atoms): 31 s on one H100.", "ωB97M-V single points on 2 structures in our DFT code, with a search for lower electronic states (125 atoms): 73 s on one H100.", "r²SCAN+rVV10 force constants by finite differences in our DFT code, 3 runs (120 to 125 atoms): 282 to 1,677 s each on 16 vCPUs (AMD EPYC, Intel Xeon).", "r²SCAN+rVV10 force constants by finite differences in our DFT code (5 atoms): 53 s on 8 vCPUs (AMD EPYC).", "search for the lowest product with the learned potential PET-MAD and D3(BJ) (125 atoms): 207 s on 16 vCPUs (Intel Xeon).", "HSE06-D3(BJ) single point in our DFT code, with a search for lower electronic states (125 atoms): 709 s on 16 vCPUs (Intel Xeon).", "ωB97M-V single point in our DFT code, with a search for lower electronic states (125 atoms): 36 s on one H100."]}